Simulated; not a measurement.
{"title": "H₂O forming from OH and a neighbouring OH, on bare tetragonal SrTiO₃(001), SrO-ended (after 2 HBr)", "sort": "an anion's removal by a neighbour's proton", "process": "chemical etching, by neutral molecules or atoms in a vacuum, with no ions, light or solvent", "equation": "*OH + *OH → *O + H₂O(g)", "notation": "A star marks an atom that is bound to the rest of the solid, a dot a dangling bond, and (g) one molecule or atom in the gas.", "surface": "bare tetragonal SrTiO₃(001), SrO-ended. The surface had already been through *Sr + *O + HBr(g) → *Sr–Br + *O–H. Then came *Sr + *O + HBr(g) → *Sr–Br + *O–H. Each earlier step gave the lowest such product that a search found, whatever its barrier.", "series": [{"series": "An anion takes a neighbour's proton and leaves (the earlier steps: 2 × HBr)", "what_changes": "the surface and its site", "here": "bare tetragonal SrTiO₃(001), SrO-ended; OH"}], "method": {"slab": "The slab was cut from the bulk crystal, with 5 planes, of which the lowest 2 are held. Its back is bare and relaxed. For this record DFT relaxed all but the 40 held atoms of the slab's 100 (Sr₂₄Ti₁₆H₂O₅₆Br₂), in a periodic cell of 11.00 by 11.00 Å at 90° (1.21 nm²) that is 22.5 Å high.", "dft": "Plane-wave PAW DFT, with a cutoff of 540 eV (around which the plane waves fade out), a 2×2 mesh of k-points shifted from Γ by 0.5 and 0.5 of a step, Gaussian smearing of 0.01 eV and a dipole correction. Each gas is one molecule in a box, at the same cutoff. Structures were converged on r²SCAN+rVV10's own forces, to 0.03 eV/Å unless a doubt says otherwise, by our optimiser, in which a learned potential only chooses the next point. Each energy is then a single point with a search for lower electronic states, magnetic ones included. The values in HSE06-D3(BJ), rev-vdW-DF2, RPBE and ωB97M-V are such single points on r²SCAN+rVV10's structures, and not those methods' own minima or saddles. RPBE has no dispersion term, so can put a state that dispersion binds, as it does a large adsorbed molecule, far too high.", "search": "Paths were searched with the potential PET-MAD (PET-MAD-S 1.6, learned from r²SCAN without spin), with D3(BJ) added. From 2 choices of reacting atoms it relaxed 97 poses with the bonds half made, tried to climb from 4 of them to saddles, and drove the bonds from 10 other starts, and found 10 paths, repeats included. 4 of the lowest paths were then tried in DFT. The record gives the lowest, preferring those without side reactions. Each saddle has a negative curvature in DFT, and was followed down on both sides. A lower path, or another reaction altogether, may exist. Beside those counts, a second search from 25 new starts, with another learned potential, offered DFT two further paths. The path that is given came from it. The lowest product was also sought by a second search, from new starts.", "zero_point_terms": "They are harmonic, from the vibrations of 15 atoms at and around the reacting bonds, with all the others held.", "warnings": "The optimiser's points go through the program's interface for dynamics, which can warn of a trajectory's energy whenever the search jumps to an unrelated structure. A real change of electronic state at a given structure shows against its single point, and is then listed as a doubt."}, "known_errors": ["This sort of step hasn't been checked against measurements. Where 17 saddles from the same search were set against experiments, mostly for small molecules on silicon and metals, r²SCAN+rVV10's energy from the gas was off by 0.38 eV on average (70% of their mean size), and too low in 16.", "In a random 44 steps with a whole barrier, a harder search from another seed moved that by a mean 0.04 eV (3%), and lowered no highest saddle by over 0.05 eV, but in two it found only a barrier 0.3 or 0.5 eV (5 or 48%) higher. Of eight with a partial or stray path, it lowered one by 1.05 eV (75% of those barriers' mean). Of 11 with no barrier, it gave a saddle in one. ", "Energies are electronic ones, extrapolated to no smearing, with no zero-point, thermal or entropy terms and no spin–orbit coupling. They hold for this slab and coverage, and the slab's size wasn't varied for this case.", "A surface that earlier steps prepared may not be in its lowest form. "], "doubts": ["This slab is the plain cut of the crystal's low-temperature form, and leaves out any reconstruction of the real face.", "Some of these results are doubtful; see the notes after them."], "reacting_bonds": {"mechanism_searched": "A proton moves from OH to OH, which leaves as H₂O.", "site_and_mechanism": "directly", "bonds_to_form": ["O89–H100"], "bonds_to_break": ["O95–H100"], "bonds_free_to_break_or_stay": ["O89–Ti57", "O89–Sr83", "O89–Sr85"]}, "outcome": "One saddle was found on the path. The step's largest rise is from the surface before the step to the products apart. The path's end is barely a minimum, and would hardly last.", "values": [{"quantity": "barrier, for a later part of the step", "definition": "The energy of the saddle less that of the surface before the step. The path itself starts 0.34 eV above the latter, and no barrier between those two was calculated.", "eV": {"r²SCAN+rVV10": 0.4, "HSE06-D3(BJ)": 0.45, "rev-vdW-DF2": 0.36, "RPBE": 0.34, "ωB97M-V": 0.48}, "agreement": "The slab's 4 methods with dispersion span 0.12 eV, or 30% of r²SCAN+rVV10's value.", "zero_point_term_to_add_eV": {"r²SCAN+rVV10": -0.1}}, {"quantity": "reverse barrier, for a part of the step", "definition": "The energy of the saddle less that of the path's end.", "eV": {"r²SCAN+rVV10": 0.01, "HSE06-D3(BJ)": 0.02, "rev-vdW-DF2": 0.01, "RPBE": 0.03, "ωB97M-V": 0.05}, "agreement": "The slab's 4 methods with dispersion span 0.04 eV.", "zero_point_term_to_add_eV": {"r²SCAN+rVV10": -0.07}}, {"quantity": "largest rise", "definition": "Each method's own largest rise from one state to a later one, between the reactants and the products, among the states that it calculated. In r²SCAN+rVV10 it's from the surface before the step to the products apart.", "eV": {"r²SCAN+rVV10": 1.52, "HSE06-D3(BJ)": 1.5, "rev-vdW-DF2": 1.37, "RPBE": 0.93, "ωB97M-V": 1.47}, "agreement": "The slab's 4 methods with dispersion span 0.15 eV, or 10% of r²SCAN+rVV10's value.", "zero_point_term_to_add_eV": {"r²SCAN+rVV10": -0.09}}, {"quantity": "reaction energy", "definition": "The energy of the products apart less that of the surface before the step. It's negative where the step releases energy. The surface after was relaxed from this path's end, and may not be in its lowest form.", "eV": {"r²SCAN+rVV10": 1.52, "HSE06-D3(BJ)": 1.5, "rev-vdW-DF2": 1.37, "RPBE": 0.93, "ωB97M-V": 1.47}, "agreement": "The slab's 4 methods with dispersion agree on the sign, and span 0.15 eV, or 10% of r²SCAN+rVV10's value. RPBE, without dispersion, has the same sign as r²SCAN+rVV10.", "zero_point_term_to_add_eV": {"r²SCAN+rVV10": -0.09}}, {"quantity": "reaction energy before anything leaves", "definition": "The energy of the path's end less that of the surface before the step.", "eV": {"r²SCAN+rVV10": 0.39, "HSE06-D3(BJ)": 0.43, "rev-vdW-DF2": 0.35, "RPBE": 0.31, "ωB97M-V": 0.42}, "agreement": "The slab's 4 methods with dispersion agree on the sign, and span 0.08 eV, or 21% of r²SCAN+rVV10's value. RPBE, without dispersion, has the same sign as r²SCAN+rVV10.", "zero_point_term_to_add_eV": {"r²SCAN+rVV10": -0.03}}, {"quantity": "desorption energy of what leaves", "definition": "The energy of the products apart less that of the path's end. It includes the surface's relaxation afterwards, and no barrier to it was searched for.", "eV": {"r²SCAN+rVV10": 1.13, "HSE06-D3(BJ)": 1.07, "rev-vdW-DF2": 1.02, "RPBE": 0.62, "ωB97M-V": 1.05}, "agreement": "The slab's 4 methods with dispersion agree on the sign, and span 0.11 eV, or 10% of r²SCAN+rVV10's value. RPBE, without dispersion, has the same sign as r²SCAN+rVV10.", "zero_point_term_to_add_eV": {"r²SCAN+rVV10": -0.06}}], "notes": ["A separate search over sites and conformers found no product of this equation alone that lies more than 0.05 eV below this path's."], "states": {"about": "All of these are r²SCAN+rVV10's, unless a key names another method. An atom's number is its place in the cell, and a bonded neighbour is any atom within about 1.3 times the sum of the covalent radii, which at a saddle can be a mere contact. Energies count from the surface before the step, with any arriving gas far away. An imaginary wavenumber is from DFT's curvature along a direction that the optimiser's model gave, so its size is a lower limit. Stiff vibrations are the harmonic ones above 1300 cm⁻¹, of the atoms around the reacting bonds alone. A slab's gap and edges are those of the whole thin slab at its k-points, surface states and underside included, so they aren't the material's own. Those points omit Γ, so they can overstate even the slab's gap, and serve only to compare states. Where a molecule has no bound empty level, its LUMO is a state of its box. The dipole is the whole cell's, and is positive where its positive end is on top.", "in_order": [{"state": "the surface before the step", "is": "a minimum", "energy_eV": 0.0, "lengths_Å": {"O89–H100": 3.56, "O95–H100": 0.98, "O89–Ti57": 2.2, "O89–Sr83": 2.58, "O89–Sr85": 2.57}, "stiff_vibrations_per_cm": [3415, 3435], "bonded_neighbours_Å": {"Ti57": "O53 1.86, O68 1.92, O74 1.93, O69 1.95, O79 1.95, O89 2.20", "Sr83": "O71 2.53, O89 2.58, O68 2.63, O96 2.65, O76 2.75, O91 2.79, O79 3.00, Br99 3.17", "Sr85": "8 O at 2.54 to 2.78", "O89": "H98 0.98, Ti57 2.20, Sr85 2.57, Sr83 2.58", "O95": "H100 0.98, Ti63 2.20, Sr84 2.53, Sr85 2.54, Sr87 3.11", "H100": "O95 0.98"}, "bader_charges_e": {"Ti57": 2.33, "Sr83": 1.63, "Sr85": 1.63, "O89": -1.39, "O95": -1.39, "H100": 0.56}, "gap_eV": {"r²SCAN+rVV10": 2.67, "HSE06-D3(BJ)": 3.77}, "band_edges_from_the_vacuum_eV": {"r²SCAN+rVV10": {"highest_filled": -6.33, "lowest_empty": -3.66}, "HSE06-D3(BJ)": {"highest_filled": -6.98, "lowest_empty": -3.21}}, "dipole_e_Å": -1.54}, {"state": "the path's start", "is": "a minimum", "energy_eV": 0.34, "lengths_Å": {"O89–H100": 1.52, "O95–H100": 1.02, "O89–Ti57": 5.66, "O89–Sr83": 4.45, "O89–Sr85": 2.52}, "other_bonds_since_the_reactants": "Sr83–O95, Sr83–Br97, Sr84–O89 and Sr85–Br97 formed"}, {"state": "the saddle", "is": "a saddle", "energy_eV": 0.4, "lengths_Å": {"O89–H100": 1.17, "O95–H100": 1.24, "O89–Ti57": 5.65, "O89–Sr83": 4.28, "O89–Sr85": 2.64}, "angles_deg": {"O95–H100–O89": 165, "Ti57–O89–H100": 51, "Sr83–O89–H100": 28, "Sr85–O89–H100": 77}, "imaginary_wavenumber_per_cm": 242, "stiff_vibrations_per_cm": [1320, 1609, 3814], "bonded_neighbours_Å": {"Ti57": "O53 1.80, O79 1.91, O69 1.92, O68 1.93, O74 1.93", "Sr83": "O71 2.57, O91 2.58, O95 2.61, O68 2.73, O76 2.88, O96 2.92, O79 2.95, Br99 3.23, Br97 3.25", "Sr85": "8 O at 2.56 to 2.97, H100 2.64, Br97 3.22", "O89": "H98 0.96, H100 1.17, Sr84 2.63, Sr85 2.64", "O95": "H100 1.24, Ti63 1.91, Sr87 2.59, Sr83 2.61, Sr84 2.87, Sr85 2.97", "H100": "O89 1.17, O95 1.24, Sr84 2.59, Sr85 2.64"}, "bader_charges_e": {"Ti57": 2.27, "Sr83": 1.62, "Sr85": 1.63, "O89": -1.31, "O95": -1.35, "H100": 0.62}, "gap_eV": {"r²SCAN+rVV10": 2.53, "HSE06-D3(BJ)": 3.48}, "dipole_e_Å": -1.33, "other_bonds_since_the_reactants": "Sr83–O95, Sr83–Br97, Sr84–O89, Sr84–H100 and Sr85–Br97 formed"}, {"state": "the path's end", "is": "a minimum", "energy_eV": 0.39, "lengths_Å": {"O89–H100": 1.05, "O95–H100": 1.43, "O89–Ti57": 5.74, "O89–Sr83": 4.32, "O89–Sr85": 2.74}, "stiff_vibrations_per_cm": [1572, 2249, 3810], "bonded_neighbours_Å": {"Ti57": "O53 1.80, O79 1.91, O69 1.92, O68 1.93, O74 1.93", "Sr83": "O71 2.56, O91 2.59, O95 2.65, O68 2.72, O76 2.88, O96 2.93, O79 2.93, Br99 3.21, Br97 3.24", "Sr85": "8 O at 2.55 to 2.90, Br97 3.22", "O89": "H98 0.96, H100 1.05, Sr85 2.74, Sr84 2.74", "O95": "Ti63 1.88, Sr87 2.63, Sr83 2.65, Sr84 2.80, Sr85 2.90", "H100": "O89 1.05"}, "bader_charges_e": {"Ti57": 2.26, "Sr83": 1.62, "Sr85": 1.63, "O89": -1.3, "O95": -1.33, "H100": 0.63}, "gap_eV": {"r²SCAN+rVV10": 2.61, "HSE06-D3(BJ)": 3.59}, "dipole_e_Å": -1.25, "other_bonds_since_the_reactants": "Sr83–O95, Sr83–Br97, Sr84–O89 and Sr85–Br97 formed"}, {"state": "the surface after the step", "is": "a minimum", "bonded_neighbours_Å": {"Ti57": "O53 1.79, O79 1.91, O68 1.92, O74 1.92, O69 1.93", "Sr83": "O71 2.53, O91 2.62, O68 2.72, O96 2.83, O76 2.83, O79 2.95, O95 2.96, Br99 3.13, Br97 3.23", "Sr85": "O73 2.54, O79 2.56, O90 2.61, O95 2.64, O69 2.72, O67 2.74, O93 2.81, Br97 3.22", "O95": "Ti63 1.83, Sr84 2.57, Sr85 2.64, Sr87 2.84, Sr83 2.96"}, "bader_charges_e": {"Ti57": 2.26, "Sr83": 1.62, "Sr85": 1.61, "O95": -1.3}, "gap_eV": {"r²SCAN+rVV10": 2.5, "HSE06-D3(BJ)": 3.47}, "band_edges_from_the_vacuum_eV": {"r²SCAN+rVV10": {"highest_filled": -5.74, "lowest_empty": -3.25}, "HSE06-D3(BJ)": {"highest_filled": -6.26, "lowest_empty": -2.79}}, "dipole_e_Å": -1.26, "other_bonds_since_the_reactants": "Sr83–Br97 and Sr85–Br97 formed"}, {"state": "the leaving gas", "is": "a molecule of H₂O", "lengths_Å": {"O89–H100": 0.96}, "stiff_vibrations_per_cm": [1642, 3811, 3913], "bonded_neighbours_Å": {"O89": "H100 0.96, H98 0.96", "H100": "O89 0.96"}, "bader_charges_e": {"O89": -1.14, "H100": 0.57}, "homo_lumo_gap_eV": {"r²SCAN+rVV10": 7.22, "HSE06-D3(BJ)": 7.97}}]}, "structures": {"about": "Positions in Å of the reacting groups and the atoms that hold them, with the vacuum along +z. The minima and saddles are r²SCAN+rVV10's. The slab is periodic in its plane, so two bonded atoms may be printed a cell apart.", "the path's start": "O53 10.98 0.01 9.97; Ti57 10.99 0.03 11.76; Ti63 8.26 2.74 11.86; O68 9.55 -1.22 12.09; O69 12.46 1.24 12.03; O74 12.24 -1.42 12.03; O79 9.78 1.49 12.05; Sr83 7.99 0.04 13.94; Sr84 8.25 -5.44 13.83; Sr85 11.04 3.00 13.88; Sr87 5.47 2.77 13.85; O89 9.35 4.00 15.45; O95 8.02 2.60 13.85; H98 9.13 3.75 16.35; H100 8.48 3.06 14.63", "the saddle": "O53 10.99 0.00 9.96; Ti57 10.99 0.02 11.76; Ti63 8.26 2.75 11.89; O68 9.56 -1.22 12.09; O69 12.45 1.25 12.05; O74 12.24 -1.42 12.04; O79 9.78 1.48 12.04; Sr83 8.00 0.08 13.92; Sr84 8.24 -5.45 13.78; Sr85 11.05 2.96 13.82; Sr87 5.50 2.79 13.83; O89 9.24 3.85 15.52; O95 8.09 2.69 13.80; H98 8.96 3.56 16.40; H100 8.61 3.20 14.80", "the path's end": "O53 10.99 0.00 9.96; Ti57 10.99 0.02 11.76; Ti63 8.26 2.75 11.91; O68 9.56 -1.22 12.10; O69 12.45 1.25 12.06; O74 12.24 -1.42 12.04; O79 9.78 1.48 12.03; Sr83 8.01 0.09 13.91; Sr84 8.25 -5.47 13.75; Sr85 11.04 2.95 13.80; Sr87 5.51 2.79 13.83; O89 9.24 3.84 15.67; O95 8.14 2.74 13.79; H98 8.97 3.56 16.55; H100 8.66 3.24 15.02"}, "notes_on_the_results": {"doubts": ["By the path's start O89 and Br97 have already moved by over 1 Å, with Sr83–Br97, Sr84–O89 and Sr85–Br97 formed, and Ti57–O89 and Sr83–O89 parted. No saddle was located for that, and one may lie higher."]}, "run_times": ["search for the lowest product with the learned potential PET-MAD and D3(BJ), 3 runs (98 to 100 atoms): 242 to 384 s each on 16 vCPUs (AMD EPYC, Intel Xeon).", "r²SCAN+rVV10 relaxation, with the learned potential PET-MAD choosing the steps, 12 runs (96 to 100 atoms): 75 to 313 s each on 16 vCPUs (AMD EPYC, AMD EPYC 9755, Intel Xeon, Intel Xeon 6975P-C).", "r²SCAN+rVV10 single point, with a search for lower electronic states, 16 runs (96 to 100 atoms): 185 to 783 s each on 16 vCPUs (AMD EPYC, AMD EPYC 9755, Intel Xeon, Intel Xeon 6975P-C).", "r²SCAN+rVV10 relaxation of a molecule in the DFT code, with the learned potential PET-MAD choosing the steps, 2 runs (2 to 3 atoms): 13 to 17 s each on 8 vCPUs (AMD EPYC).", "r²SCAN+rVV10 single point of a molecule in the DFT code, with a search for lower electronic states, 2 runs (2 to 3 atoms): 16 to 32 s each on 8 vCPUs (AMD EPYC, Intel Xeon).", "relaxations with the learned potential PET-MAD and D3(BJ), 2 runs (97 to 100 atoms): 83 to 255 s each on 8 vCPUs (Intel Xeon).", "search for the step's paths with the learned potential PET-MAD and D3(BJ) (100 atoms): 2,942 s on 16 vCPUs (Intel Xeon).", "starts for a second search with the learned potential PET-MAD and D3(BJ) (100 atoms): 441 s on 8 vCPUs (Intel Xeon).", "searches for saddles and their ends with a learned potential, and not DFT (100 atoms): 158 s on one shared H100.", "single points on a second search's paths with the learned potential PET-MAD and D3(BJ) (100 atoms): 101 s on 4 vCPUs (AMD EPYC).", "r²SCAN+rVV10 search for saddles and their ends in the DFT code, with the learned potential PET-MAD choosing the steps (100 atoms): 1,086 s on 16 vCPUs (AMD EPYC).", "first guesses at the step's saddles with the learned potential PET-MAD and D3(BJ) (100 atoms): 667 s on 16 vCPUs (AMD EPYC).", "relaxations with a learned potential, and not DFT (97 atoms): 9 s on one shared H100.", "checks of the proposed structures with the learned potential PET-MAD and D3(BJ) (100 atoms): 43 s on 8 vCPUs (Intel Xeon).", "rev-vdW-DF2 single point of a molecule in the DFT code, with a search for lower electronic states (3 atoms): 35 s on 8 vCPUs (Intel Xeon).", "RPBE single point of a molecule in the DFT code, with a search for lower electronic states (3 atoms): 10 s on 8 vCPUs (Intel Xeon).", "HSE06-D3(BJ) single point of a molecule in the DFT code, with a search for lower electronic states (3 atoms): 20 s on 8 vCPUs (Intel Xeon).", "ωB97M-V single point of a molecule in the DFT code, with a search for lower electronic states (3 atoms): 69 s on 8 vCPUs (Intel Xeon).", "rev-vdW-DF2 single point, with a search for lower electronic states (100 atoms): 118 s on 16 vCPUs (Intel Xeon).", "RPBE single point, with a search for lower electronic states (100 atoms): 97 s on 16 vCPUs (Intel Xeon).", "HSE06-D3(BJ) single point, with a search for lower electronic states (100 atoms): 29 s on one H100.", "ωB97M-V single point, with a search for lower electronic states (100 atoms): 83 s on one H100.", "rev-vdW-DF2 single points on 3 structures in the DFT code, with a search for lower electronic states (100 atoms): 825 s on 16 vCPUs (Intel Xeon).", "RPBE single points on 3 structures in the DFT code, with a search for lower electronic states (100 atoms): 380 s on 16 vCPUs (AMD EPYC).", "HSE06-D3(BJ) single points on 3 structures in the DFT code, with a search for lower electronic states (100 atoms): 81 s on one H100.", "ωB97M-V single points on 3 structures in the DFT code, with a search for lower electronic states (100 atoms): 208 s on one H100.", "r²SCAN+rVV10 force constants by finite differences in the DFT code, 4 runs (97 to 100 atoms): 1,237 to 2,538 s each on 16 vCPUs (AMD EPYC, Intel Xeon).", "r²SCAN+rVV10 force constants by finite differences in the DFT code (3 atoms): 75 s on 8 vCPUs (Intel Xeon)."]}